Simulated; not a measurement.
{"formula": "Cu3PSe4", "space_group": "I-42m", "property": "effective masses", "method": {"name": "r²SCAN without spin–orbit coupling or phonons, as the bare bands' conductivity masses, averaged over each edge's carriers at 300 K", "program": "The DFT code and BoltzTraP2 26.3.1"}, "notes": ["A carrier's mass is the harmonic mean over directions.", "The distance to the next band is the least at one k-point, among the states within 0.1 eV of the edge.", "Spin–orbit coupling splits a degenerate valence top, and can make the holes' density-of-states mass lighter.", "Coordinates of k are in the reciprocal axes of the conventional cell.", "The remaining notes are on the crystal's structure and ground state.", "r²SCAN puts Cu's and Ag's filled d levels too high, so such a compound's gap is typically 0.6 to 1.1 eV too narrow, and can close."], "caution": "Some of these results are doubtful; see the notes after them.", "values": {"electron_mass_mₑ": 0.36, "electron_masses_by_direction_mₑ": {"in the ab plane": 0.34, "along c": 0.43}, "electron_density_of_states_mass_mₑ": 0.64, "effective_density_of_conduction_states_at_300_K_per_cm3": 1.3e+19, "conduction_bottom_at": "zone-boundary point k = (0.5, 0.5, 0)", "distance_to_the_next_conduction_band_eV": 0.9, "hole_mass_mₑ": 0.55, "hole_masses_by_direction_mₑ": {"in the ab plane": 0.6, "along c": 0.46}, "hole_density_of_states_mass_mₑ": 1.5, "effective_density_of_valence_states_at_300_K_per_cm3": 4.7e+19, "valence_top_at": "Γ", "distance_to_the_next_valence_band_eV": 0.0}, "structure": {"cell": {"a": 5.497, "c": 10.826}, "sites": [["Cu", "2a", 0, 0, 0], ["Cu", "4d", 0, 0.5, 0.25], ["P", "2b", 0, 0, 0.5], ["Se", "8i", 0.239, 0.239, 0.3767]], "relaxed_in": "r²SCAN", "starting_structure": "a calculated one from the Open Quantum Materials Database"}, "ground_state": {"method": "r²SCAN", "program": "dft", "energy_above_hull_meV_per_atom": 0, "magnetic_order": "none"}, "notes_on_the_results": {"notes": ["The conduction band comes within 0.02 eV of its bottom at Γ too.", "Two bands meet at the valence top.", "HSE06 puts a band edge in another valley, so the masses may differ from these.", "The gap of these bands, 0.28 eV, is well under HSE06's with spin–orbit coupling, 0.88, so their edges may be other states than the real ones, or have other shapes."], "on_the_method": {"known_error": "These bands' gap is far from HSE06's, which our tests don't cover, and a light band's mass can then be off by a factor of two or more."}}, "run_times": {"this_property": ["r²SCAN single point with band energies (8 atoms, 147 k-points, bands at 46 k-points): 12 s on 4 vCPUs (AMD EPYC).", "r²SCAN single point with band energies, 5 runs (8 atoms, 147 k-points): from 15 s (bands at 251 k-points) to 24 s (bands at 259 k-points) on 16 vCPUs, summing to 89 s.", "BoltzTraP2, band interpolation and Boltzmann transport (8 atoms, 4 bands, 738 irreducible k-points): 33 s on 4 vCPUs (AMD EPYC).", "Together these used 27 vCPU-minutes."]}}